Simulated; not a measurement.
{"formula": "Ca2Ta2O7", "space_group": "Fd-3m", "property": "band gap", "method": {"name": "HSE06, without phonons or spin–orbit coupling, but for the values that name the coupling", "program": "dft", "known_error": "In our tests on 25 oxides of early transition metals to which it gave 2 to 4 eV, HSE06 missed the measured gap, mostly an edge of absorption, by 0.4 eV on average, and was usually too wide."}, "notes": ["The change that spin–orbit coupling makes to the gap is from HSE06 made self-consistent with it.", "The remaining notes are on the crystal's structure and ground state.", "A real form can lie above another if it is made at high pressure or temperature. DFT can also misrank two forms, as r²SCAN puts rutile above anatase, and hcp Co above bcc."], "structure": {"origin_choice": 2, "cell": {"a": 10.432}, "sites": [["Ca", "16c", 0, 0, 0], ["Ta", "16d", 0.5, 0.5, 0.5], ["O", "8a", 0.125, 0.125, 0.125], ["O", "48f", 0.4326, 0.125, 0.125]], "relaxed_in": "r²SCAN", "starting_structure": "a measured one from the Crystallography Open Database"}, "values": {"band_gap_eV": 3.79, "gap_type": "direct", "valence_top_at": "Γ", "conduction_bottom_at": "Γ", "least_direct_gap_eV": 3.79, "band_gap_with_spin_orbit_eV": 3.75, "least_direct_gap_with_spin_orbit_eV": 3.75}, "ground_state": {"method": "r²SCAN", "program": "dft", "energy_above_hull_meV_per_atom": 15, "band_gap_eV": 2.77, "band_gap_with_spin_orbit_eV": 2.72, "magnetic_order": "none"}, "notes_on_the_results": {"notes": ["The remaining notes are on the crystal's structure and ground state.", "The crystal lies 15 meV per atom above another structure of this formula, one built by analogy with a form of Ca₂Nb₂O₇, in space group P2_1."]}, "run_times": {"this_property": ["HSE06 single point, 2 runs (22 atoms): 24 s (16 k-points) and 26 s (3×3×3 k-mesh) on 16 vCPUs.", "HSE06+SOC single point (22 atoms, 16 k-points): 2.0 min on 16 vCPUs (AMD EPYC).", "Together these used 45 vCPU-minutes."]}}